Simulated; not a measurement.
{"formula": "Sr4Ca3MnO8", "space_group": "R-3m", "property": "Bader charges", "method": {"name": "r²SCAN+U (U = 1.7 eV on Mn), with Bader's analysis of the density", "program": "our DFT code", "known_error": "In our tests on over 100 crystals, our DFT code's and VASP's mean charges of an element differed by 0.01 e in the median, and by about 0.3 e at most, in perchlorates, where our DFT code's match a calculation with all the electrons."}, "notes": ["A Bader charge is not an oxidation state: in a salt it's usually smaller, and in an alloy it also counts how the atoms share the space.", "Our own script averages the atoms' charges, and gives any maximum of the density on a bond between two like atoms of a non-metal or metalloid to those atoms.", "The remaining notes are on the crystal's structure and ground state.", "In our tests on oxides of divalent Mn or Ni, the gap in r²SCAN with a U was mostly too narrow, by up to 1.8 eV.", "r²SCAN+U can choose the wrong magnetic order, or give one to a crystal that really has none."], "caution": "The crystal's structure or ground state is in some doubt; see the notes after the results.", "structure": {"cell": {"a": 6.975, "c": 17.125}, "sites": [["Sr", "3a", 0, 0, 0], ["Sr", "9e", 0.5, 0, 0], ["Ca", "9d", 0.5, 0, 0.5], ["Mn", "3b", 0, 0, 0.5], ["O", "6c", 0, 0, 0.2449], ["O", "18h", 0.1648, 0.8352, 0.5774]], "relaxed_in": "r²SCAN+U (U = 1.7 eV on Mn)", "starting_structure": "a calculated one from the Alexandria database"}, "values": {"mean_charges_e": {"Sr": 1.51, "Ca": 1.54, "Mn": 1.44, "O": -1.51}, "mean_basin_volumes_Å3": {"Sr": 16.1, "Ca": 11.9, "Mn": 12.0, "O": 16.0}}, "ground_state": {"method": "r²SCAN+U", "program": "our DFT code", "energy_above_hull_meV_per_atom": 62, "magnetic_order": "antiferromagnetic", "kind_of_order_is_decided_in_this_method": false}, "notes_on_the_results": {"notes": ["The remaining notes are on the crystal's structure and ground state.", "The magnetic order is undecided, since the lowest states are too close to rank with confidence.", "The gap depends on the order: in r²SCAN+U and on the same k-points, another state, with a net moment of 5.0 μB per formula unit, has a gap that is 0.13 eV narrower."]}, "run_times": {"this_property": ["Our DFT code, r²SCAN+U single point with Bader charges (32 atoms, 108 k-points, spin-polarised): 67 s on 16 vCPUs (AMD EPYC)."]}}